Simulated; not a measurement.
{"formula": "AgI", "space_group": "P6_3mc", "property": "the gap and the moments in a hybrid functional", "method": {"name": "a hybrid functional, starting from the crystal as relaxed in r²SCAN+rVV10", "program": "dft", "settings": {"hybrid": "r2SCANh"}, "run_in": "r²SCANh", "as_run": ["The DFT code calculated the crystal as relaxed in r²SCAN+rVV10, with no atom moved, in r²SCANh, which has 10% exact exchange at every range, with the rest of exchange and correlation from r²SCAN."], "in_general": "Bands and any moments are made self-consistent in the hybrid from the ground state's magnetic order, with atoms held and without spin–orbit coupling. The less a crystal screens, the more exact exchange it needs. In our tests against 125 nonmagnetic solids' measured gaps, HSE06 was mostly nearer where PBE0 gave under 5 eV, which averaged 0.5 too wide. PBE0 was nearer above. Beyond 6.5 eV both fell short. The DFT code gives the levels and the moments, and our own scripts find the band edges among them.", "caveats": ["Spin–orbit coupling, which is left out, may narrow this gap. In our tests on 207 iodides, pooled over methods from PBE and r²SCAN to hybrids and G₀W₀, it took 0.2 eV off the gap in the median, and up to 0.5."]}, "notes": ["The DFT code calculated the crystal as relaxed in r²SCAN+rVV10, with no atom moved, in r²SCANh, which has 10% exact exchange at every range, with the rest of exchange and correlation from r²SCAN."], "structure": {"cell": {"a": 4.605, "c": 7.538}, "sites": [["Ag", "2b", "1/3", "2/3", 0], ["I", "2b", "1/3", "2/3", 0.3742]], "relaxed_in": "r²SCAN+rVV10", "starting_structure": "a measured one from the Crystallography Open Database"}, "values": {"band_gap_by_r²SCANh_in_eV": 2.51}, "notes_on_the_results": {"notes": ["Band gap (r²SCANh): 2.51 eV, direct, at Γ. Spin–orbit coupling, which is left out, may narrow this gap. In our tests on 207 iodides, pooled over methods from PBE and r²SCAN to hybrids and G₀W₀, it took 0.2 eV off the gap in the median, and up to 0.5. r²SCAN+rVV10's own gap is 1.79 eV, and direct."]}, "run_times": {"this_calculation": ["r²SCANh single point with band energies (4 atoms, 75 k-points, bands at 1 k-point): 9 s on 16 vCPUs (AMD EPYC)."]}}